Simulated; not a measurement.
{"formula": "CaMgSi2O6", "space_group": "C2/c", "property": "band gap", "method": {"name": "HSE06, without phonons or spin–orbit coupling, but for the values that name the coupling", "program": "dft"}, "caution": "The crystal's structure or ground state is in some doubt; see the notes after the results.", "values": {"band_gap_eV": 7.01, "gap_type": "direct", "valence_top_at": "Γ", "conduction_bottom_at": "Γ", "least_direct_gap_eV": 7.01, "band_gap_with_spin_orbit_eV": 7.01}, "structure": {"cell": {"a": 9.759, "b": 8.907, "c": 5.26, "beta": 105.99}, "sites": [["Ca", "4e", 0, 0.1993, 0.25], ["Mg", "4e", 0, 0.5913, 0.25], ["Si", "8f", 0.2136, 0.0935, 0.7691], ["O", "8f", 0.1156, 0.4123, 0.1425], ["O", "8f", 0.1382, 0.2505, 0.6799], ["O", "8f", 0.1494, 0.0174, 0.0028]], "relaxed_in": "r²SCAN", "starting_structure": "a measured one from the Crystallography Open Database"}, "ground_state": {"method": "r²SCAN", "program": "dft", "energy_above_hull_meV_per_atom": 0, "band_gap_eV": 5.96, "magnetic_order": "none"}, "notes_on_the_results": {"notes": ["Spin–orbit coupling doesn't change the gap in r²SCAN on this structure, and so is taken not to change HSE06's.", "The remaining notes are on the crystal's structure and ground state.", "Learned potentials relaxed some other structures of this formula and put them higher, and DFT didn't calculate them, so one may still be lower."], "on_the_method": {"known_error": "In our tests on 19 crystals other than halides to which it gave over 6 eV, HSE06 missed the measured gap, mostly an edge of absorption, by 0.65 eV on average, and was usually too narrow."}}, "run_times": {"this_property": ["HSE06 single point (20 atoms, 30 k-points): 30 s on 16 vCPUs (AMD EPYC).", "r²SCAN+SOC single point with band energies (20 atoms, 45 k-points, with a search for the band edges): 3.8 min on 16 vCPUs (AMD EPYC).", "Together these used 68 vCPU-minutes.", "Of these, the runs added for a study of the band edges with spin–orbit coupling used 60 vCPU-minutes."]}}